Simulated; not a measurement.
{"formula": "V6CuAl5", "space_group": "Immm", "property": "orbital make-up of the electronic states", "method": {"name": "r²SCAN, with Löwdin's projections of the states", "program": "our DFT code", "known_error": "In our tests on 61 crystals, our DFT code and VASP agreed within 0.05 eV on a centre and 1 point on a share nine times in ten, but another choice of orbitals often changes a share by 10 to 60% of itself, and typically moves a centre by 0.1 eV, or by 0.3 for an early metal's d and 0.7 for a metal's p."}, "notes": ["Our DFT code projects the states on free atoms' orbitals, made orthogonal by Löwdin's method, and our own script averages over energy, so counts and shares are approximate.", "A shell's centre is the mean energy of the middle 80% of its filled states, over all its element's atoms, and its marks are the means around their 10% and 90% points. Its count includes its share of the bonds, so a formally empty shell has one too.", "Energies are from the Fermi level, and states are counted down to −12 eV, or −17 for V 3d and Al 3p. A shell may have gaps between its marks, so its centre is a mean and needn't be a level. Weight in a distant band can pull a mark far out, and the centre too.", "Densities of states are of both spins, and are converged to about 5%, except beside narrow peaks and in dips. Those at the Fermi level are averaged over about 0.1 eV, so beside a steep edge they take in its tail.", "The rest of the states lies in shells that aren't named, such as most elements' outer s, or in no orbital, as between the atoms. Most metals' empty p shells aren't projected on, so their neighbours' counts and shares take in part of that weight.", "The remaining notes are on the crystal's structure and ground state.", "r²SCAN can give a metal moments that are too large, or that the real one lacks, and can choose the wrong order.", "r²SCAN's large moments on V made several metals' volumes over 5% too large in our tests."], "values": {"filled_shells": {"V 3d": {"electrons_per_atom": 4.0, "centre_eV": -1.77, "lower_mark_eV": -3.8, "upper_mark_eV": -0.7}, "Cu 3d": {"electrons_per_atom": 9.7, "centre_eV": -3.66, "lower_mark_eV": -4.4, "upper_mark_eV": -2.4}, "Al 3p": {"electrons_per_atom": 2.5, "centre_eV": -3.58, "lower_mark_eV": -7.2, "upper_mark_eV": -1.3}}, "states_at_the_fermi_level_per_eV_per_atom": 0.27, "mean_states_per_eV_per_atom_in_ranges_from_the_fermi_level": {"−1.5 to 0 eV": 0.76, "−0.3 to 0 eV": 0.35, "0 to 0.3 eV": 0.23, "0 to 1.5 eV": 0.77}, "shares_at_the_fermi_level_percent": {"V 3d": 73, "Al 3p": 13, "Cu 3d": 2, "the rest": 12}, "states_at_the_fermi_level_per_eV_per_atom_of_its_element": {"V 3d": 0.39, "Cu 3d": 0.053, "Al 3p": 0.085}}, "structure": {"cell": {"a": 4.026, "b": 8.125, "c": 10.488}, "sites": [["V", "4g", 0, 0.2667, 0], ["V", "8l", 0, 0.2433, 0.3319], ["Cu", "2b", 0, 0.5, 0.5], ["Al", "2c", 0.5, 0.5, 0], ["Al", "4i", 0, 0, 0.1475], ["Al", "4j", 0.5, 0, 0.3238]], "relaxed_in": "r²SCAN", "starting_structure": "a calculated one from the Alexandria database"}, "ground_state": {"method": "r²SCAN", "program": "our DFT code", "energy_above_hull_meV_per_atom": 0, "magnetic_order": "antiferromagnetic"}, "notes_on_the_results": {"notes": ["Within 1.5 eV of the Fermi level the density of states, per eV and atom and averaged over about 0.1 eV, is highest (1.59) at −1.40 eV. It stays above half of that from −2.38 to −0.93 eV, which reaches beyond those 1.5 eV. Within 1.5 eV of the Fermi level it is lowest (0.23) at +0.15 eV."]}, "run_times": {"this_property": ["Our DFT code, r²SCAN single point with density of states (12 atoms, 10×10×10 k-mesh, 18×18×18 k-mesh for the density of states, spin-polarised): 3.8 min on 16 vCPUs (AMD EPYC)."]}}